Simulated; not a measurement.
{"material": "amorphous SiO₂/largely crystalline HfO₂ with an oxide layer of 75% Ti and 25% Sr", "family": "dipole layers between amorphous silica and largely crystalline hafnia", "design": {"dopant": "Ti", "codopant": "Sr", "share": 25}, "added_cations_1e14_per_cm2": {"Sr": 1.81, "Ti": 5.44}, "method": "Learned potentials made this structure. NEP89 quenched the two films, and PET-MAD relaxed them, and then, with every mass set to 25 u, melted the middle of the stack at 5000 K, held it at 3200 K for 4.5 ps, cooled it to 1400 K in 9 ps and then to 100 K, and relaxed it. r²SCAN at 500 eV (PAW, Γ point, dipole correction) then relaxed it for up to 12 steps, towards 0.12 eV/Å. Atoms tagged 0 stayed where the potentials put them, and those tagged 2 moved as one body. The undoped stacks' and crystalline oxides' values were calculated beforehand in the DFT code, with the same PAW files. A threshold shift is the vacuum step of a blank, which is the same stack with a layer of HfO₂, less this stack's.", "check_against_measurements": "This method missed its check: for six elements, differences between mean shifts were 0.32 V off, where 0.25 was allowed and predicting no change gives 0.44. That supports a large change's direction, and not its size. The other quantities are unchecked. Measured with Sr alone, in other stacks: the most negative of five caps of unknown dose (Kirsch et al., Applied Physics Letters, 2008), whose shifts were 0.25 to 0.6 V in size (Sivasubramani et al., VLSI Symposium 2007). Measured with Ti alone, in other stacks: about +0.25 V for 1 nm of its oxide (Maeng et al., Applied Physics Letters 96, 082905, 2010).", "limits": "There is no silicon channel, gate metal or fixed charge, and the layer was put at the interface by hand. The potentials have no explicit long-range electrostatics. PET-MAD's energies favour large dipoles more than r²SCAN's do, so it probably exaggerates differences between layers. The slab's free faces can set its gap. The melt's height is fixed by an assumed volume for each oxide, which the added thickness mostly repeats.", "note": "This is one small glass. Its step scatters from glass to glass by 0.6 to 1.2 V, depending on the layer, so only the mean of many is a prediction. A state's shares are as the DFT code divides it among the atoms, and another division would give other shares.", "zero_of_the_shifts": "The blank only adds HfO₂ to HfO₂, which should shift nothing, yet its vacuum step lies 0.26 ± 0.05 V from that of the stack with no layer, for an unknown cause. So the zero of these shifts is unsure by about that much, and those from the blank were mostly more negative than the measured ones.", "threshold_shift_of_all_cells_V": {"mean": -0.443, "standard_error": 0.079, "cells": 128, "mean_from_the_stack_with_no_layer": -0.178}, "r2SCAN": {"vacuum_step_hafnia_less_silica_eV": -2.653, "slab_gap_eV": 2.609, "highest_filled_state_shares": {"O": 0.96, "Si": 0.03, "Hf": 0.0, "Ti": 0.01, "Sr": 0.0}, "lowest_empty_state_shares": {"O": 0.4, "Si": 0.0, "Hf": 0.59, "Ti": 0.01, "Sr": 0.0}, "threshold_shift_V": 0.978, "largest_force_left_eV_per_angstrom": 0.103, "dopants": {"Sr": {"effective_coordination_number": 5.55, "oxygen_bond_angstrom": 2.564, "share_of_its_oxygens_on_Si": 0.5, "share_of_its_oxygens_on_Hf": 0.25}, "Ti": {"effective_coordination_number": 4.28, "oxygen_bond_angstrom": 1.874, "share_of_its_oxygens_on_Si": 0.21, "share_of_its_oxygens_on_Hf": 0.67}}, "Si_O_Si_bridges": 45, "oxygens_on_one_Si": 7, "O_O_bonds": 0}, "structure_from_the_learned_potentials": {"cell_angstrom": [10.5, 10.5, 29.0], "elements": "O O O Si O O O Si Si Si O O O O Si O O O O O O O O O O Si Si O O O Si Si O Si O O Si O O O Si Si Si O Si O O Si O O O O O O O O Si O Si O O Si Si O Si O Si Si O Si O O O Hf O O Hf O O Hf O O O Hf O O Hf Hf Hf O O Hf Hf O O O Hf Hf O O O O O O O Hf O Hf Hf Hf O O O O O O O Hf O O Hf O O Hf O Hf O O O Hf Hf O Hf O O O O O O O O Hf Hf O O Ti Sr O Ti O Sr O Ti Ti O O Ti O O O O Ti O O O O", "tags": "1001110110101101100000101001101011100010000010100111001000101100001101112212211111121222211122112122221221111212122211112211211111112121122221211111111111111111111111", "positions_angstrom": [[8.928, 0.045, 12.132], [8.244, 7.063, 5.136], [1.873, 1.411, 6.955], [3.131, 4.16, 11.96], [2.01, 5.312, 12.331], [2.361, 6.341, 10.125], [1.326, 9.439, 7.224], [8.705, 6.706, 10.967], [9.521, 2.546, 9.54], [7.905, 9.722, 8.431], [7.166, 3.516, 11.754], [9.821, 8.393, 6.414], [8.616, 8.303, 11.222], [2.615, 2.731, 12.653], [4.308, 3.884, 6.344], [2.715, 0.068, 12.016], [6.628, 0.879, 11.581], [9.495, 9.501, 8.761], [7.973, 9.884, 5.22], [5.726, 4.216, 5.621], [7.394, 2.097, 5.488], [3.8, 10.243, 7.449], [6.632, 9.52, 15.426], [7.485, 3.846, 7.537], [8.002, 6.109, 9.555], [7.238, 3.66, 5.924], [0.405, 1.994, 6.704], [10.259, 2.14, 10.963], [8.152, 5.939, 12.303], [1.698, 5.361, 7.691], [5.492, 7.766, 12.289], [2.68, 9.256, 8.072], [3.245, 3.904, 10.366], [2.769, 9.135, 11.273], [8.059, 1.93, 9.758], [7.784, 0.582, 7.55], [1.443, 4.853, 6.16], [3.001, 4.612, 5.65], [5.712, 2.987, 9.894], [8.394, 4.509, 5.146], [8.338, 4.94, 8.395], [3.43, 1.327, 7.345], [1.965, 6.646, 8.63], [0.536, 7.417, 8.687], [7.529, 9.835, 11.4], [4.382, 4.26, 7.948], [9.389, 4.128, 9.348], [0.031, 8.687, 7.817], [7.431, 8.528, 7.393], [2.524, 9.49, 9.698], [4.112, 8.383, 11.679], [5.523, 7.175, 13.824], [0.649, 3.451, 6.068], [0.347, 5.81, 5.357], [7.108, 9.748, 9.794], [4.195, 2.248, 6.257], [9.213, 5.822, 5.672], [9.158, 5.789, 7.299], [6.841, 2.254, 10.788], [9.852, 1.128, 5.824], [1.554, 8.111, 11.83], [2.22, 1.202, 13.039], [8.248, 0.815, 5.996], [3.086, 7.684, 8.011], [8.273, 8.459, 5.977], [10.147, 2.132, 8.1], [1.38, 6.497, 11.401], [4.293, 3.336, 9.287], [3.798, 1.894, 8.817], [9.735, 1.456, 12.37], [10.321, 6.313, 11.125], [5.835, 6.46, 11.416], [9.0, 1.0, 21.588], [5.076, 9.837, 22.289], [5.834, 4.167, 17.801], [3.802, 2.694, 23.487], [5.275, 6.158, 21.977], [9.222, 9.858, 19.673], [9.377, 7.792, 21.075], [2.074, 4.225, 19.805], [5.823, 2.524, 19.868], [8.733, 1.348, 16.265], [6.528, 1.914, 15.238], [2.696, 7.72, 23.233], [8.92, 3.989, 16.281], [0.908, 4.37, 21.794], [5.169, 2.624, 21.946], [7.63, 0.958, 23.125], [0.238, 6.366, 21.776], [1.359, 9.551, 19.933], [4.278, 7.839, 18.941], [7.111, 0.748, 19.464], [2.456, 4.373, 23.096], [3.257, 9.675, 23.682], [8.707, 3.849, 21.258], [7.103, 6.875, 20.932], [10.337, 2.568, 22.053], [2.159, 0.976, 19.602], [5.875, 8.106, 22.778], [6.724, 5.945, 23.474], [3.662, 4.277, 21.451], [6.19, 4.343, 21.57], [2.888, 5.226, 15.271], [8.59, 9.478, 23.087], [1.001, 8.315, 22.324], [9.235, 5.994, 16.912], [9.398, 7.821, 17.957], [1.96, 0.902, 16.302], [7.128, 4.265, 19.597], [7.851, 7.579, 22.648], [5.358, 5.624, 19.809], [8.998, 2.627, 23.606], [9.004, 2.415, 13.455], [1.325, 2.703, 23.659], [1.426, 6.129, 23.538], [0.98, 0.711, 22.118], [3.482, 2.747, 16.715], [7.765, 8.117, 19.308], [1.055, 2.47, 20.355], [1.538, 6.249, 20.209], [10.087, 9.808, 21.525], [3.729, 7.747, 21.575], [0.695, 5.952, 16.397], [6.283, 7.608, 15.608], [6.013, 0.014, 23.864], [1.946, 4.249, 16.665], [1.973, 7.974, 14.678], [0.882, 2.582, 16.096], [1.711, 8.052, 17.749], [2.491, 7.875, 19.558], [9.756, 2.558, 17.571], [8.266, 2.45, 18.939], [7.762, 4.271, 22.972], [3.321, 2.658, 19.312], [6.293, 0.896, 21.56], [0.531, 1.008, 18.251], [0.642, 3.996, 18.336], [6.523, 2.71, 23.455], [9.154, 6.003, 22.984], [3.679, 0.898, 21.611], [3.881, 5.986, 23.496], [0.138, 9.375, 17.986], [2.555, 1.094, 23.257], [8.435, 5.427, 18.698], [2.863, 0.969, 14.511], [4.812, 2.704, 18.081], [4.598, 3.212, 14.591], [6.589, 7.224, 17.807], [4.93, 6.333, 18.183], [6.487, 9.417, 20.276], [10.355, 8.849, 13.647], [0.603, 0.928, 13.14], [2.457, 6.981, 15.924], [7.968, 3.01, 14.865], [7.566, 9.945, 17.933], [2.984, 0.324, 17.936], [6.568, 5.059, 12.486], [6.521, 9.011, 12.374], [3.067, 5.203, 18.208], [8.146, 6.863, 15.538], [0.542, 9.978, 16.124], [7.081, 0.468, 16.39], [4.406, 7.07, 16.384], [6.876, 4.35, 14.293], [4.581, 4.42, 12.584], [5.876, 1.196, 17.777]]}, "structure_after_r2SCAN": {"cell_angstrom": [10.5, 10.5, 29.0], "elements": "O O O Si O O O Si Si Si O O O O Si O O O O O O O O O O Si Si O O O Si Si O Si O O Si O O O Si Si Si O Si O O Si O O O O O O O O Si O Si O O Si Si O Si O Si Si O Si O O O Hf O O Hf O O Hf O O O Hf O O Hf Hf Hf O O Hf Hf O O O Hf Hf O O O O O O O Hf O Hf Hf Hf O O O O O O O Hf O O Hf O O Hf O Hf O O O Hf Hf O Hf O O O O O O O O Hf Hf O O Ti Sr O Ti O Sr O Ti Ti O O Ti O O O O Ti O O O O", "tags": "1001110110101101100000101001101011100010000010100111001000101100001101112212211111121222211122112122221221111212122211112211211111112121122221211111111111111111111111", "positions_angstrom": [[8.792, 0.044, 12.081], [8.244, 7.063, 5.136], [1.873, 1.411, 6.955], [3.026, 4.104, 11.93], [1.924, 5.268, 12.304], [2.324, 6.316, 10.127], [1.326, 9.439, 7.224], [8.626, 6.661, 10.982], [9.475, 2.54, 9.521], [7.905, 9.722, 8.431], [7.145, 3.454, 11.783], [9.821, 8.393, 6.414], [8.539, 8.255, 11.264], [2.49, 2.691, 12.644], [4.308, 3.884, 6.344], [2.644, 0.037, 12.029], [6.502, 0.86, 11.504], [9.495, 9.501, 8.761], [7.973, 9.884, 5.22], [5.726, 4.216, 5.621], [7.394, 2.097, 5.488], [3.8, 10.243, 7.449], [6.156, 9.461, 15.396], [7.485, 3.846, 7.537], [7.955, 6.079, 9.561], [7.238, 3.66, 5.924], [0.405, 1.994, 6.704], [10.163, 2.134, 10.97], [8.067, 5.884, 12.315], [1.698, 5.361, 7.691], [5.381, 7.737, 12.236], [2.68, 9.256, 8.072], [3.148, 3.865, 10.337], [2.692, 9.13, 11.238], [7.996, 1.944, 9.727], [7.784, 0.582, 7.55], [1.443, 4.853, 6.16], [3.001, 4.612, 5.65], [5.664, 3.067, 9.925], [8.394, 4.509, 5.146], [8.338, 4.94, 8.395], [3.43, 1.327, 7.345], [1.965, 6.646, 8.63], [0.536, 7.417, 8.687], [7.394, 9.844, 11.377], [4.382, 4.26, 7.948], [9.382, 4.127, 9.352], [0.031, 8.687, 7.817], [7.431, 8.528, 7.393], [2.458, 9.52, 9.681], [4.043, 8.366, 11.573], [5.256, 7.156, 13.765], [0.649, 3.451, 6.068], [0.347, 5.81, 5.357], [7.072, 9.706, 9.772], [4.195, 2.248, 6.257], [9.213, 5.822, 5.672], [9.158, 5.789, 7.299], [6.775, 2.254, 10.758], [9.852, 1.128, 5.824], [1.493, 8.094, 11.784], [2.087, 1.161, 13.027], [8.248, 0.815, 5.996], [3.086, 7.684, 8.011], [8.273, 8.459, 5.977], [10.147, 2.132, 8.1], [1.321, 6.472, 11.383], [4.248, 3.346, 9.281], [3.798, 1.894, 8.817], [9.61, 1.443, 12.356], [10.252, 6.301, 11.155], [5.765, 6.423, 11.39], [8.444, 0.904, 21.522], [4.52, 9.74, 22.223], [5.37, 4.035, 17.722], [3.246, 2.598, 23.42], [4.719, 6.061, 21.91], [8.752, 9.795, 19.593], [8.825, 7.71, 21.005], [1.542, 4.14, 19.746], [5.315, 2.431, 19.815], [8.328, 1.202, 16.253], [6.184, 1.874, 15.152], [2.14, 7.623, 23.167], [8.504, 3.879, 16.261], [0.352, 4.274, 21.727], [4.613, 2.528, 21.88], [7.074, 0.861, 23.058], [-0.318, 6.27, 21.71], [0.874, 9.437, 19.87], [3.776, 7.799, 18.901], [6.642, 0.649, 19.404], [1.9, 4.277, 23.03], [2.701, 9.578, 23.615], [8.161, 3.754, 21.2], [6.578, 6.74, 20.876], [9.781, 2.472, 21.987], [1.657, 0.884, 19.563], [5.319, 8.009, 22.712], [6.168, 5.848, 23.407], [3.106, 4.181, 21.384], [5.634, 4.246, 21.503], [2.45, 5.13, 15.238], [8.034, 9.382, 23.02], [0.445, 8.218, 22.257], [8.792, 5.888, 16.887], [8.939, 7.744, 17.896], [1.58, 0.844, 16.236], [6.606, 4.192, 19.534], [7.295, 7.482, 22.582], [4.826, 5.52, 19.734], [8.442, 2.531, 23.54], [8.849, 2.328, 13.48], [0.769, 2.607, 23.592], [0.87, 6.032, 23.471], [0.424, 0.615, 22.052], [3.02, 2.679, 16.683], [7.302, 8.02, 19.251], [0.524, 2.379, 20.304], [0.99, 6.162, 20.158], [9.531, 9.711, 21.458], [3.173, 7.651, 21.508], [0.243, 5.864, 16.321], [5.85, 7.549, 15.598], [5.457, -0.082, 23.798], [1.465, 4.165, 16.61], [1.553, 7.848, 14.592], [0.438, 2.484, 16.061], [1.244, 7.949, 17.664], [1.97, 7.768, 19.485], [9.3, 2.438, 17.543], [7.778, 2.358, 18.885], [7.206, 4.174, 22.905], [2.797, 2.578, 19.267], [5.737, 0.799, 21.493], [0.067, 0.911, 18.21], [0.131, 3.933, 18.273], [5.967, 2.613, 23.388], [8.598, 5.907, 22.918], [3.123, 0.801, 21.544], [3.325, 5.889, 23.429], [-0.308, 9.303, 17.875], [1.999, 0.997, 23.191], [7.923, 5.368, 18.664], [2.619, 0.918, 14.537], [4.325, 2.596, 18.05], [4.338, 3.412, 14.715], [6.086, 7.159, 17.788], [4.425, 6.31, 18.139], [6.064, 9.309, 20.26], [10.071, 8.733, 13.379], [0.471, 0.881, 13.092], [1.991, 6.885, 15.875], [7.676, 2.911, 14.796], [7.058, 9.852, 17.889], [2.521, 0.241, 17.914], [6.463, 4.998, 12.445], [6.42, 8.978, 12.354], [2.55, 5.152, 18.168], [7.676, 6.756, 15.563], [0.179, 9.91, 16.05], [6.628, 0.416, 16.323], [3.955, 6.97, 16.317], [6.664, 4.317, 14.26], [4.476, 4.362, 12.559], [5.409, 1.117, 17.703]]}, "run_times": ["melt and quench of 2 cells with the learned potential PET-MAD, 64 runs (166 atoms): 2,059 to 6,243 s each on 4 vCPUs (AMD EPYC, Intel Xeon).", "r²SCAN relaxation, 128 runs (166 atoms): 95 to 902 s each on 16 vCPUs (AMD EPYC, Intel Xeon).", "HSE06 single point, 4 runs (166 atoms): 474 to 616 s each on 16 vCPUs (AMD EPYC)."]}